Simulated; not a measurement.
{"material": "Pn-3m Cu₂O(110) on I4/m XeIF₇(112)", "family": "junctions of semiconductors and insulators", "design": {"substrate": "XeIF7", "film": "Cu2O", "fit": 1}, "method": "One abrupt interface between two stoichiometric slabs in vacuum, at 0 K, with the film strained to the substrate. Indices are on the axes of each space group's standard setting. Each crystal was relaxed beforehand in r²SCAN+rVV10 in VASP. The learned potential PET-MAD ranked its faces and endings, and with D3 chose the arrangement, and but for magnetic metals and some other magnets set the film's thinning and inner displacements and each slab's far face, which DFT holds as they are. r²SCAN+rVV10 in our DFT code (PAW, 480 eV, dipole correction) relaxed up to 6 Å on each side of the interface, and the same atoms of each slab alone, for up to three pairs of endings. The values are those of the pair with the highest work of separation less the cost of its two cuts, which is the potential's less what the bare slabs gain in DFT. That pair's bare film is then compared, by its shape, with a table, made once beforehand, of the substrates that this library's calculations relaxed for the same cut of its face. Here the most like of them lies clearly above the lowest in a cell that tiles this one, of those with no more paired anions. So the film is also started from that lowest slab, strained to fit, and relaxed and run in the same way as the search's. It ends 0.21 J/m² lower, so the work of separation, the film's bare levels and the dipole are that film's. The field that carries the film's band edges to the interface in the joined cell is still fitted with the search's own film. Band edges are those of the unstrained bulk crystals in HSE06, plus any spin–orbit shift, lined up by the atoms' potentials in each slab's middle, and followed to the interface along any field there. The spin–orbit shifts of XeIF₇ and Cu₂O are from r²SCAN in VASP.", "check_against_measurements": {"summary": "The valence offsets were compared with published measurements on 103 pairs, whatever face was measured, and the conduction offsets on 40, many of them derived from measured gaps. They were 0.91 and 0.93 eV off (root mean square). Half of the valence offsets were within 0.38 eV, but 19 missed by over 1 eV, and the worst by 3.9 eV. Sorted afterwards, those with a face that is said to be made neutral by a partly filled plane, or with a warning of a field, did no better than predicting no change, and those with a gap of over 6 eV were about 1.2 eV off. The work and the dipole are unchecked. About a fifth of the library was added after this comparison: most of its magnets, ordered alloys and semimetals, every crystal of over 24 atoms, and those with Pr, Nd or a noble gas.", "properties": {"valence offset": {"bar": "missed, with a mean error in a change of 0.92 eV, against a bar of 0.35 and 1.76 for predicting no change", "least_change_taken_as_resolved": "0.95 eV"}, "conduction offset": {"bar": "missed, with a mean error in a change of 0.70 eV, against a bar of 0.35 and 1.42 for predicting no change", "least_change_taken_as_resolved": "0.95 eV"}}}, "known_limit": "Our DFT code often warns that a k-mesh, which is shifted off Γ, lacks the crystal's symmetry. For 107 bulk crystals with that warning, the HSE06 gaps were within 0.1 eV of VASP's. Its effect on the slabs is untested.", "warnings": ["Nothing tests how far the two crystals would react in time, or whether this interface could be grown. Other faces, endings or oxygen contents can give very different values."], "caution": "Some of these results are doubtful; see the notes after them.", "substrate": {"formula": "XeIF7", "space_group": "I4/m", "lattice_lengths_A": [7.415, 7.415, 10.536], "face": "(112)", "cells_in_the_ending": 1, "outer_planes_before_relaxing": "F₃, F₂ at 0.5 Å, IF₂ at 0.9 Å, Xe₂ at 1.3 Å", "on_the_relaxed_bare_face": "each element's outermost atom lies at a depth of 0.0 Å for F, 1.3 Å for I and 1.8 Å for Xe", "hse06_gap_eV": 4.69, "r2scan_rvv10_gap_without_spin_orbit_coupling_eV": 3.56, "spin_orbit_coupling_included": true, "bare_ionisation_energy_eV": 9.42, "bare_electron_affinity_eV": 4.73}, "film": {"formula": "Cu2O", "space_group": "Pn-3m", "lattice_lengths_A": [4.24, 4.24, 4.24], "face": "(110)", "cells_in_the_ending": 1, "outer_planes_before_relaxing": "Cu, Cu₂O₂ at 1.5 Å, Cu₂ at 3.0 Å (the cut goes through a plane of Cu₂, and leaves it partly filled, with Cu)", "on_the_relaxed_bare_face": "each element's outermost atom lies at a depth of 0.0 Å for O and 0.6 Å for Cu", "note": "The lattice lengths are the unstrained crystal's, and the bare levels the strained film's.", "hse06_gap_eV": 1.95, "r2scan_rvv10_gap_without_spin_orbit_coupling_eV": 0.79, "spin_orbit_coupling_included": true, "bare_ionisation_energy_eV": null, "bare_electron_affinity_eV": null}, "fit": "3 cells of Cu₂O(110) on 1 of XeIF₇(112), with [1-11] along [11-1], in 77.9 Å² and 234 atoms; the film is strained by +1.2% and +1.0% in the plane and −1.8% along its normal", "values": {"valence_offset_eV": 2.52, "conduction_offset_eV": -0.22, "work_of_separation_J_per_m2": 1.14, "shortest_distance_across_A": 1.88, "interface_dipole_eV": null, "alignment": "straddling (type I), with the lower conduction edge in Cu₂O and the higher valence edge in Cu₂O"}, "standard_errors": {}, "definitions": {"valence_offset_eV": "The film's valence edge less the substrate's.", "conduction_offset_eV": "The film's conduction edge less the substrate's.", "work_of_separation_J_per_m2": "The energy to part the interface into two relaxed slabs, with the film still strained.", "shortest_distance_across_A": "The shortest distance between an atom of the substrate and one of the film.", "interface_dipole_eV": "How far joining raises the film's levels against the substrate's, from where a common vacuum level puts them."}, "search": ["the learned potential PET-MAD, with D3's dispersion, relaxed 32 placings, and has a work of separation of 1.54 J/m² for this one, against its own bare slabs", "XeIF₇ ends, before relaxing and in one cell of its face, in F₃, F₂ at 0.5 Å, IF₂ at 0.9 Å, Xe₂ at 1.3 Å", "Cu₂O ends, before relaxing and in one cell of its face, in Cu, Cu₂O₂ at 1.5 Å, Cu₂ at 3.0 Å (the cut goes through a plane of Cu₂, and leaves it partly filled, with Cu)"], "other_endings": [], "bonding": "shortest distance across 1.88 Å (Cu–F, the film's atom first); contacts within 1.17 times their covalent radii and 0.7 Å of both atoms' shortest: Cu–F 5.1 per nm² at 1.88–2.07 Å", "structure": {"cell_A": [[7.433, 0.0, 0.0], [0.0, 10.487, 0.0], [0.0, 0.0, 56.0]], "symbols": "F F F F F F F I Xe Xe I F F F F F F F F F F F F F F I Xe Xe I F F F F F F F F F F F F F F I Xe Xe I F F F F F F F F F F F F F F I Xe Xe I F F F F F F F F F F F F F F I Xe Xe I F F F F F F F Cu Cu Cu O O Cu Cu Cu Cu O O Cu Cu Cu Cu O O Cu Cu Cu Cu O O Cu Cu Cu Cu O O Cu Cu Cu Cu O O Cu Cu Cu Cu O O Cu Cu Cu Cu O O Cu Cu Cu Cu O O Cu Cu Cu Cu O O Cu Cu Cu Cu O O Cu Cu Cu Cu O O Cu Cu Cu Cu O O Cu Cu Cu Cu O O Cu Cu Cu Cu O O Cu Cu Cu Cu O O Cu Cu Cu Cu O O Cu Cu Cu Cu O O Cu Cu Cu Cu O O Cu Cu Cu Cu O O Cu Cu Cu Cu O O Cu Cu Cu Cu O O Cu Cu Cu Cu O O Cu Cu Cu Cu O O Cu", "substrate_atoms": 90, "positions_from_the_learned_potential_A": [[4.3, 6.96, 7.75], [1.58, 4.21, 6.95], [0.59, 9.49, 7.73], [2.87, 10.42, 7.72], [1.45, 6.77, 7.69], [1.1, 1.56, 8.18], [5.06, 4.38, 8.36], [2.29, 5.22, 8.42], [5.62, 2.54, 8.95], [5.68, 7.72, 9.01], [1.59, 10.43, 9.06], [6.21, 0.67, 9.49], [2.57, 3.58, 9.38], [2.5, 8.8, 9.51], [0.58, 4.98, 9.11], [2.55, 6.14, 10.08], [2.98, 0.91, 9.96], [7.07, 8.53, 10.25], [0.6, 1.85, 11.3], [4.58, 9.55, 11.36], [4.4, 4.33, 11.53], [6.64, 5.25, 11.61], [5.04, 1.63, 11.85], [4.88, 6.88, 12.05], [1.39, 9.74, 12.07], [5.95, 0.0, 12.31], [1.92, 7.86, 12.63], [1.92, 2.62, 12.63], [5.32, 5.24, 12.94], [2.46, 5.98, 13.18], [6.38, 8.87, 13.22], [6.22, 3.63, 13.38], [4.64, 0.0, 13.62], [6.86, 0.94, 13.7], [6.7, 6.18, 13.86], [3.25, 3.39, 13.97], [4.29, 7.1, 15.01], [0.84, 4.3, 15.12], [0.68, 9.55, 15.28], [2.89, 0.0, 15.36], [1.32, 6.86, 15.61], [1.16, 1.62, 15.76], [5.08, 4.51, 15.8], [2.21, 5.24, 16.04], [5.62, 2.62, 16.35], [5.62, 7.86, 16.35], [1.59, 0.0, 16.66], [6.16, 0.74, 16.9], [2.64, 3.63, 16.94], [2.48, 8.87, 17.1], [0.91, 5.24, 17.34], [3.12, 6.18, 17.42], [2.96, 0.94, 17.58], [6.95, 8.64, 17.69], [0.55, 1.85, 18.73], [4.54, 9.55, 18.84], [4.38, 4.3, 19.0], [6.59, 5.24, 19.08], [5.02, 1.62, 19.32], [4.86, 6.86, 19.48], [1.34, 9.75, 19.52], [5.91, 0.0, 19.76], [1.89, 7.85, 20.05], [1.84, 2.58, 20.11], [5.27, 5.24, 20.38], [2.45, 5.99, 20.62], [6.37, 8.87, 20.69], [6.18, 3.63, 20.88], [4.58, 0.0, 21.07], [6.85, 0.91, 21.18], [6.61, 6.21, 21.38], [3.13, 3.29, 21.57], [4.26, 7.86, 22.23], [0.89, 4.44, 22.52], [1.02, 9.64, 23.53], [3.4, 10.33, 23.41], [1.87, 6.45, 23.58], [1.45, 1.55, 23.32], [3.95, 5.3, 23.01], [2.28, 4.63, 23.8], [5.79, 2.78, 24.03], [5.5, 7.98, 23.74], [2.03, 0.27, 24.63], [0.21, 0.37, 25.57], [2.52, 2.75, 25.4], [2.35, 9.0, 25.49], [0.83, 4.83, 25.08], [3.23, 5.46, 25.46], [4.26, 0.64, 25.9], [6.85, 8.09, 25.46], [7.0, 3.8, 49.05], [1.78, 3.43, 48.28], [6.6, 1.59, 48.27], [5.96, 5.25, 48.42], [4.8, 1.65, 48.39], [4.15, 2.59, 46.98], [6.49, 4.53, 46.76], [6.62, 1.74, 45.46], [1.64, 3.48, 45.46], [3.49, 3.51, 45.51], [7.23, 3.49, 45.42], [6.57, 4.42, 44.0], [4.1, 2.67, 44.0], [1.62, 3.55, 42.53], [6.57, 1.8, 42.53], [5.93, 5.31, 42.53], [4.73, 1.78, 42.53], [4.1, 2.67, 41.06], [6.57, 4.42, 41.06], [6.57, 1.8, 39.59], [1.62, 3.54, 39.59], [3.46, 3.57, 39.59], [7.21, 3.52, 39.59], [6.57, 4.42, 38.12], [4.1, 2.67, 38.12], [1.62, 3.55, 36.65], [6.57, 1.8, 36.65], [5.93, 5.31, 36.65], [4.73, 1.78, 36.65], [4.1, 2.67, 35.17], [6.57, 4.42, 35.17], [6.57, 1.8, 33.7], [1.62, 3.54, 33.7], [3.46, 3.57, 33.7], [7.21, 3.52, 33.7], [6.57, 4.42, 32.23], [4.1, 2.67, 32.23], [1.62, 3.56, 30.77], [6.58, 1.8, 30.79], [5.94, 5.29, 30.76], [4.74, 1.77, 30.79], [4.11, 2.72, 29.34], [6.55, 4.46, 29.23], [6.52, 1.91, 27.98], [1.56, 3.64, 27.97], [3.42, 3.65, 27.93], [7.19, 3.57, 27.8], [1.96, 6.15, 26.73], [2.04, 0.31, 49.05], [4.26, 10.42, 48.28], [1.65, 8.58, 48.27], [1.01, 1.76, 48.42], [7.28, 8.64, 48.39], [6.62, 9.58, 46.98], [1.53, 1.03, 46.76], [1.67, 8.74, 45.46], [4.12, 10.47, 45.46], [5.97, 0.02, 45.51], [2.28, 10.48, 45.42], [1.62, 0.93, 44.0], [6.57, 9.67, 44.0], [4.09, 0.05, 42.53], [1.62, 8.79, 42.53], [0.98, 1.82, 42.53], [7.21, 8.77, 42.53], [6.57, 9.66, 41.06], [1.62, 0.93, 41.06], [1.62, 8.79, 39.59], [4.09, 0.05, 39.59], [5.93, 0.07, 39.59], [2.25, 0.03, 39.59], [1.62, 0.93, 38.12], [6.57, 9.67, 38.12], [4.09, 0.05, 36.65], [1.62, 8.79, 36.65], [0.98, 1.82, 36.65], [7.21, 8.77, 36.65], [6.57, 9.66, 35.17], [1.62, 0.93, 35.17], [1.62, 8.79, 33.7], [4.09, 0.05, 33.7], [5.93, 0.07, 33.7], [2.25, 0.03, 33.7], [1.62, 0.93, 32.23], [6.57, 9.67, 32.23], [4.11, 0.05, 30.76], [1.64, 8.76, 30.79], [0.98, 1.84, 30.79], [7.24, 8.72, 30.83], [6.62, 9.69, 29.41], [1.6, 0.93, 29.32], [1.58, 8.84, 28.02], [4.08, 0.04, 28.07], [5.94, 0.16, 28.02], [2.26, 0.03, 27.92], [3.93, 2.28, 26.77], [4.52, 7.3, 49.05], [6.73, 6.93, 48.28], [4.12, 5.09, 48.27], [3.48, 8.75, 48.42], [2.33, 5.15, 48.39], [1.67, 6.08, 46.98], [4.01, 8.03, 46.76], [4.14, 5.24, 45.46], [6.6, 6.98, 45.46], [1.01, 7.01, 45.51], [4.75, 6.98, 45.42], [4.1, 7.92, 44.0], [1.62, 6.17, 44.0], [6.57, 7.04, 42.53], [4.09, 5.29, 42.53], [3.46, 8.81, 42.53], [2.25, 5.27, 42.53], [1.62, 6.17, 41.06], [4.1, 7.92, 41.06], [4.09, 5.29, 39.59], [6.57, 7.04, 39.59], [0.98, 7.06, 39.59], [4.73, 7.02, 39.59], [4.1, 7.92, 38.12], [1.62, 6.17, 38.12], [6.57, 7.04, 36.65], [4.09, 5.29, 36.65], [3.46, 8.81, 36.65], [2.25, 5.27, 36.65], [1.62, 6.17, 35.17], [4.1, 7.92, 35.17], [4.09, 5.29, 33.7], [6.57, 7.04, 33.7], [0.98, 7.06, 33.7], [4.73, 7.02, 33.7], [4.1, 7.92, 32.23], [1.62, 6.17, 32.23], [6.59, 7.0, 30.79], [4.1, 5.28, 30.77], [3.48, 8.81, 30.77], [2.26, 5.28, 30.78], [1.58, 6.19, 29.33], [4.09, 7.96, 29.25], [4.11, 5.36, 28.02], [6.52, 7.09, 27.99], [0.93, 7.12, 27.9], [4.72, 7.05, 27.84], [6.57, 9.43, 26.76]], "relaxed_positions_A": [[4.3, 6.96, 7.75], [1.58, 4.21, 6.95], [0.59, 9.49, 7.73], [2.87, 10.42, 7.72], [1.45, 6.77, 7.69], [1.1, 1.56, 8.18], [5.06, 4.38, 8.36], [2.29, 5.22, 8.42], [5.62, 2.54, 8.95], [5.68, 7.72, 9.01], [1.59, 10.43, 9.06], [6.21, 0.67, 9.49], [2.57, 3.58, 9.38], [2.5, 8.8, 9.51], [0.58, 4.98, 9.11], [2.55, 6.14, 10.08], [2.98, 0.91, 9.96], [7.07, 8.53, 10.25], [0.6, 1.85, 11.3], [4.58, 9.55, 11.36], [4.4, 4.33, 11.53], [6.64, 5.25, 11.61], [5.04, 1.63, 11.85], [4.88, 6.88, 12.05], [1.39, 9.74, 12.07], [5.95, 0.0, 12.31], [1.92, 7.86, 12.63], [1.92, 2.62, 12.63], [5.32, 5.24, 12.94], [2.46, 5.98, 13.18], [6.38, 8.87, 13.22], [6.22, 3.63, 13.38], [4.64, 0.0, 13.62], [6.86, 0.94, 13.7], [6.7, 6.18, 13.86], [3.25, 3.39, 13.97], [4.29, 7.1, 15.01], [0.84, 4.3, 15.12], [0.68, 9.55, 15.28], [2.89, 0.0, 15.36], [1.32, 6.86, 15.61], [1.16, 1.62, 15.76], [5.08, 4.51, 15.8], [2.21, 5.24, 16.04], [5.62, 2.62, 16.35], [5.62, 7.86, 16.35], [1.59, 0.0, 16.66], [6.16, 0.74, 16.9], [2.64, 3.63, 16.94], [2.48, 8.87, 17.1], [0.91, 5.24, 17.34], [3.12, 6.18, 17.42], [2.96, 0.94, 17.58], [6.95, 8.64, 17.69], [0.55, 1.85, 18.73], [4.54, 9.55, 18.84], [4.38, 4.3, 19.0], [6.59, 5.24, 19.08], [5.02, 1.62, 19.32], [4.86, 6.86, 19.48], [1.34, 9.75, 19.52], [5.91, 0.0, 19.76], [1.89, 7.85, 20.04], [1.89, 2.55, 20.09], [5.28, 5.24, 20.38], [2.44, 5.99, 20.56], [6.38, 8.88, 20.66], [6.19, 3.64, 20.85], [4.6, -0.0, 21.06], [6.83, 0.91, 21.15], [6.63, 6.19, 21.34], [3.22, 3.23, 21.45], [4.3, 7.76, 22.16], [0.97, 4.43, 22.47], [1.03, 9.69, 23.49], [3.39, 10.35, 23.39], [1.84, 6.42, 23.6], [1.48, 1.58, 23.33], [3.86, 5.26, 22.99], [2.23, 4.63, 23.87], [5.76, 2.77, 24.08], [5.51, 7.94, 23.74], [2.03, 0.27, 24.63], [0.23, 0.33, 25.53], [2.46, 2.83, 25.46], [2.35, 9.0, 25.41], [0.75, 4.84, 25.05], [3.16, 5.49, 25.48], [4.22, 0.64, 25.86], [6.76, 8.13, 25.53], [7.01, 3.8, 49.1], [1.79, 3.43, 48.33], [6.62, 1.59, 48.33], [5.98, 5.25, 48.47], [4.82, 1.65, 48.45], [4.16, 2.59, 47.03], [6.5, 4.53, 46.82], [6.64, 1.74, 45.51], [1.66, 3.48, 45.51], [3.5, 3.51, 45.56], [7.25, 3.49, 45.48], [6.59, 4.42, 44.06], [4.11, 2.67, 44.06], [1.63, 3.55, 42.59], [6.59, 1.8, 42.59], [5.95, 5.31, 42.59], [4.75, 1.78, 42.59], [4.11, 2.67, 41.12], [6.59, 4.42, 41.11], [6.59, 1.8, 39.64], [1.63, 3.54, 39.64], [3.47, 3.57, 39.64], [7.23, 3.52, 39.64], [6.59, 4.42, 38.17], [4.11, 2.67, 38.17], [1.63, 3.55, 36.7], [6.59, 1.8, 36.7], [5.95, 5.31, 36.7], [4.75, 1.78, 36.7], [4.11, 2.67, 35.23], [6.59, 4.42, 35.23], [6.59, 1.8, 33.76], [1.63, 3.54, 33.76], [3.47, 3.57, 33.76], [7.23, 3.52, 33.76], [6.59, 4.42, 32.29], [4.11, 2.67, 32.29], [1.65, 3.54, 30.81], [6.6, 1.8, 30.84], [5.97, 5.27, 30.79], [4.76, 1.77, 30.84], [4.11, 2.71, 29.38], [6.59, 4.43, 29.26], [6.5, 1.94, 28.01], [1.59, 3.66, 27.98], [3.46, 3.65, 27.95], [7.22, 3.59, 27.8], [2.01, 6.2, 26.83], [2.06, 0.3, 49.1], [4.27, 10.42, 48.33], [1.66, 8.58, 48.33], [1.02, 1.76, 48.47], [7.3, 8.64, 48.45], [6.64, 9.58, 47.03], [1.55, 1.03, 46.82], [1.68, 8.73, 45.51], [4.14, 10.47, 45.51], [5.98, 0.02, 45.56], [2.29, 10.48, 45.48], [1.63, 0.92, 44.06], [6.59, 9.66, 44.06], [4.11, 0.05, 42.59], [1.63, 8.79, 42.59], [1.0, 1.82, 42.59], [7.23, 8.77, 42.59], [6.59, 9.66, 41.12], [1.63, 0.93, 41.11], [1.63, 8.79, 39.64], [4.11, 0.05, 39.64], [5.95, 0.07, 39.64], [2.27, 0.03, 39.64], [1.63, 0.92, 38.17], [6.59, 9.66, 38.17], [4.11, 0.05, 36.7], [1.63, 8.79, 36.7], [1.0, 1.82, 36.7], [7.23, 8.77, 36.7], [6.59, 9.66, 35.23], [1.63, 0.93, 35.23], [1.63, 8.79, 33.76], [4.11, 0.05, 33.76], [5.95, 0.07, 33.76], [2.27, 0.03, 33.76], [1.63, 0.92, 32.29], [6.59, 9.66, 32.29], [4.12, 0.04, 30.81], [1.66, 8.76, 30.85], [1.0, 1.82, 30.82], [7.25, 8.72, 30.88], [6.61, 9.72, 29.47], [1.61, 0.94, 29.32], [1.5, 8.89, 28.04], [4.03, 0.1, 28.11], [5.9, 0.2, 28.09], [2.22, 0.06, 27.88], [3.94, 2.25, 26.79], [4.53, 7.3, 49.1], [6.75, 6.93, 48.33], [4.14, 5.09, 48.33], [3.5, 8.75, 48.47], [2.34, 5.15, 48.45], [1.68, 6.08, 47.03], [4.03, 8.03, 46.82], [4.16, 5.24, 45.51], [6.61, 6.98, 45.51], [1.03, 7.01, 45.56], [4.77, 6.98, 45.48], [4.11, 7.92, 44.06], [1.63, 6.17, 44.06], [6.59, 7.04, 42.59], [4.11, 5.29, 42.59], [3.47, 8.81, 42.59], [2.27, 5.27, 42.59], [1.63, 6.17, 41.12], [4.11, 7.92, 41.11], [4.11, 5.29, 39.64], [6.59, 7.04, 39.64], [1.0, 7.06, 39.64], [4.75, 7.02, 39.64], [4.11, 7.92, 38.17], [1.63, 6.17, 38.17], [6.59, 7.04, 36.7], [4.11, 5.29, 36.7], [3.47, 8.81, 36.7], [2.27, 5.27, 36.7], [1.63, 6.17, 35.23], [4.11, 7.92, 35.23], [4.11, 5.29, 33.76], [6.59, 7.04, 33.76], [1.0, 7.06, 33.76], [4.75, 7.02, 33.76], [4.11, 7.92, 32.29], [1.63, 6.17, 32.29], [6.6, 7.0, 30.83], [4.13, 5.27, 30.81], [3.49, 8.8, 30.81], [2.29, 5.26, 30.84], [1.58, 6.18, 29.4], [4.12, 7.94, 29.3], [4.12, 5.36, 28.06], [6.5, 7.11, 28.0], [0.92, 7.14, 27.98], [4.7, 7.07, 27.83], [6.54, 9.45, 26.86]], "largest_force_eV_per_A": 0.061}, "notes_on_the_results": {"warnings": ["Cu₂O's bare levels, and so the dipole, are those of its partly filled plane, and may be far from a real surface's. So may the line-up, where the crystals hardly bond.", "The joined cell has next to no gap in r²SCAN, so the offsets depend on how the states there are filled.", "The joined cell has rearranged, moving an atom of F in XeIF₇ by 2.0 Å, and another search could end elsewhere.", "The crystals have begun to react or mix, and the values include that. These atoms have lost at least half of their shortest bonds to their own crystal, and are bonded to the other: 1 F of XeIF₇ (from I to Cu).", "Alone, the slab of Cu₂O has rearranged, moving an atom of Cu by 2.1 Å. Its bare levels are that slab's, and the work is measured against it.", "XeIF₇ relaxed to a volume 10% under that of the measured structure from which it started.", "This crystal is an adduct of XeF₂ and IF₅ molecules.", "The joined cell is the search's own, and wasn't started again from the lower bare film, so it may not be the lowest. A lower one would have a higher work, and could have another line-up and dipole.", "The comparison with measurements had each search's own bare slabs and joined cell, so it doesn't test a work that is found this way."], "why_null": "Values of bare_ionisation_energy_eV, bare_electron_affinity_eV and interface_dipole_eV that aren't known to be sound are left out."}, "run_times": ["structure search with the learned potential PET-MAD and D3 (234 atoms): 1,189 s on 16 vCPUs (AMD EPYC).", "r²SCAN+rVV10 potentials and edges of a bulk crystal in our DFT code, 2 runs (6 to 18 atoms): 6 to 9 s each on 16 vCPUs (AMD EPYC).", "HSE06 band edges of a bulk crystal in our DFT code, 2 runs (6 to 18 atoms): 9 to 17 s each on 16 vCPUs (AMD EPYC).", "r²SCAN+rVV10 relaxation of a slab in our DFT code, 3 runs (90 to 234 atoms): 135 to 4,372 s each on 16 vCPUs (AMD EPYC, Intel Xeon).", "r²SCAN+rVV10 single point of a slab in our DFT code, 3 runs (90 to 234 atoms): 40 to 821 s each on 16 vCPUs (AMD EPYC, Intel Xeon).", "r²SCAN+rVV10 relaxation of the film that starts from the table's slab in our DFT code (144 atoms): 319 s on 16 vCPUs (Intel Xeon).", "r²SCAN+rVV10 single point of the film that starts from the table's slab in our DFT code (144 atoms): 385 s on 16 vCPUs (Intel Xeon).", "HSE06 band edges of XeIF₇, at listed points and over the zone, in our DFT code (18 atoms): 24 s on 16 vCPUs (Intel Xeon).", "HSE06 band edges of Cu₂O, at listed points and over the zone, in our DFT code (6 atoms): 9 s on 16 vCPUs (AMD EPYC)."]}